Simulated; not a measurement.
{"subject": "A step of wet etching: the Zn–S bond of Zn(OH)(H₂O)₂–SH, attacked in water by water, with 3 further water molecules", "context": "The cluster is a free molecule that stands for one site of ZnS, with no lattice to hold it. A metal starts with at most four neighbours here, fewer than it has in many solids, and so may react far more easily than its film. Its levels include its uptake of water, which is taken to be fast, so they aren't like for like with a nonmetal's. It can take up only the case's own few waters, which it shares with any second metal, so it may still have too few. The etchant is met in rinses and every aqueous bath. Clusters and etchants are crossed systematically, so this needn't be a workable etch, and one step's rate isn't a film's etch rate.", "cluster_smiles": "[OH][Zn:1](<-[OH2])(<-[OH2])[SH:2]", "etchant_smiles": "[OH2:3]", "numbered_atoms": "1 is the centre, 2 leaves it, and 3 or an atom like it attacks. Protons on N, O, S and halogens are free to move, so the names are of the starting forms.", "total_charge": 0, "method": {"search": "A learned potential (OrbMol-v2), with a correction for the solvent that we fitted to DFT, searched at random for the complexes, intermediates and saddles, with protons passing directly or by way of the other molecules. It kept only paths on which the named etchant breaks the named bond, though a water may bind the centre too, and which leave the cluster's other bonds whole. So an attack by another of the molecules, on another bond or on a capping group may be faster. Most of that search ran on a quicker network that we taught to copy the potential, which then refined the lowest. A second search tried more of the waters on each metal, and other ways of sharing them and their protons, at the minima and saddles of the likelier paths, and a third did so again at those that then seemed to decide the barrier. DFT converged those that seemed clearly lower, and ωB97M-V chose among them. B3LYP-D4 binds each of a metal's ligands about 10 kJ/mol more weakly than ωB97M-V. That, and its liking for H₃O⁺, were then allowed for in choosing those forms, the paths and the side wells. All structures are closed shells, so no path by way of radicals, or of the solid's own electrons and holes, was searched.", "structures_and_vibrations": "B3LYP-D4 in PySCF, in a C-PCM continuum of water with SMD's radii (but at least 2 Å for metals), then converged the lowest candidates, followed each saddle downhill to both its ends by relaxations in short steps, and gave the vibrations, by differences of its forces. Its basis is def2-SVP on H to F, and def2-TZVP on heavier atoms without the main groups' f functions, with diffuse functions on N, chalcogens and halogens. Every structure, vibration and energy here is from DFT or beyond. ", "energies": "Final energies are single points by PySCF, in the def2-TZVPD basis with density fitting, in SMD's continuum of water at 25 °C, with SMD18's radii for Br and I and at least 2 Å for each metal. Elements past Kr have def2's scalar-relativistic core potentials, and there is no other relativity, no spin–orbit coupling and no counterpoise correction. The second continuum is C-PCM, with 1.2 times the van der Waals radii (1.32 Å for H, and at least 2.4 Å for metals) and no surface tensions. The values in a vacuum are on the same structures. There most ions with two or more negative charges don't bind their last electrons, which only the basis holds in. CCSD(T) is a composite estimate of its basis limit in a vacuum, with ωB97M-V's solvation energy added: Hartree–Fock in quadruple zeta, MP2's correlation extrapolated from triple and quadruple zeta (both by PySCF), and Psi4's DLPNO-CCSD(T) less its local MP2 in triple zeta, with its normal cut-offs, but for a tight one on pairs and looser ones on triples. The bases are jun-cc-pV(n+d)Z for H, B to F and Al to Cl, cc-pwCVnZ for the d block, and aug-cc-pwCVnZ less its highest diffuse shell for the heavier p block, with core potentials from Cu on. The d block's outer cores and the heavier p block's d shells are correlated, and other cores are frozen. On 14 small reactions of ours, the local approximation was 0.014 eV (0.6% of their mean size) from canonical CCSD(T) on average, and at most 0.04 eV (3%), and bound every complex a little too weakly.", "charges_and_bond_orders": "Charges, Wiberg's bond orders (both in intrinsic atomic orbitals) and frontier levels are ωB97M-V's in SMD. Atoms are numbered by their lines in that point's own structure, and angles are in degrees.", "free_energies": "A free energy adds to each method's energy the zero-point and thermal terms of a rigid rotor and harmonic oscillator, with Grimme's free-rotor entropy for soft modes, at 1 mol/L. Each state is the lowest arrangement that was found for it, with no symmetry number or entropy of conformers, so values are for one bond. Changes of conformer and of hydrogen bonds, the moves of protons away from an intermediate's centre or within the reactants' and products' complexes, and a metal's uptake of water are all taken to be fast.", "barriers_and_rates": "The barrier is the largest rise in free energy along the path, from the separate reactants, their complex, or any intermediate that is reached before that rise's top. B3LYP-D4, with estimated thermal terms, judges which minima off the path are so reached. But where such a minimum seemed deep enough to raise the barrier, and its way in lay within about 30 kJ/mol of that top, ωB97M-V at 25 °C settles it for all methods. Every method's barrier is along the path that is lowest by ωB97M-V, which needn't be its own lowest. Rates are Eyring's, with no tunnelling or recrossing. The continuum is that of pure water at 25 °C at every temperature, which is a rough stand-in for a hot or concentrated bath, and its own entropy is counted in the energy. Bringing molecules together costs a gas's entropy here, so a barrier from the separate reactants probably grows too fast with temperature, by roughly 15 kJ/mol in 100 K, and these rates give no reliable activation energy."}, "known_errors": "These calculations missed their check against measurements, in every method. On 31 measured rates of molecules in water, ωB97M-V's barriers are 13 kJ/mol (17%) off on average, which is over a hundredfold in rate. It orders 49 of 53 clearly different pairs of molecules' rates rightly, but its differences are about as far off as the measured ones are large. Against 19 etch rates of Si, Ge and their compounds, each taken as one site's barrier, it's 27 kJ/mol (30%) off, and orders only 16 of 21 clear pairs rightly, so it doesn't predict selectivities. Its 22 activation energies are 30 kJ/mol (51%) too low on average. No molecule tested an oxidation, fluoride's attack on Si, or any bond of Si or Ge but Si–O, and nothing tested HfO₂, ZrO₂, a low-k film or any III–V compound but AlN. For metals, ωB97M-V's barriers are 15 kJ/mol (29%) too low on average for eight exchanges on dissolved Al and Ga. Against nine etch rates of metals' oxides they are 44 (54%) too low, and order only 8 of 14 clear pairs rightly. In our own tests, three new searches in place of the one, with an earlier and less thorough way of following them up, moved 102 barriers by 4 kJ/mol (6%) on average, 13 of them by over 10, and by at most 26. Converging and vibrating the structures again in a triple-zeta basis on every atom moved 21 smaller cases' barriers by 1.2 kJ/mol (1.4%) on average, and by at most 4. The forces leave out the grid's response. Adding it, on a finer grid, moved 34 structures' free energies by 0.3 kJ/mol on average (0.4% of a typical barrier), and by at most 3.", "separate_reactants": {"about": "The zero of every level is the cluster alone at 1 mol/L, and the etchant together with its waters at 13.8 mol/L, which is pure water's 55.3 shared among such clusters, each in the continuum. Its metal has taken up no more water there, so the other levels include any that it then binds.", "cluster": {"centre": "Zn2", "centre's_charge": 1.46, "centre's_neighbours": [{"atoms": "Zn2–S5", "group": "SH, which leaves", "length_ang": 2.273, "bond_order": 0.38, "charge": -0.83, "hydrogen_bonds_accepted": 0}, {"atoms": "Zn2–O1", "group": "OH", "length_ang": 1.907, "bond_order": 0.23, "charge": -1.22, "hydrogen_bonds_accepted": 0, "angle_from_the_leaving_atom": 132}, {"atoms": "Zn2–O3", "group": "OH₂", "length_ang": 2.135, "bond_order": 0.09, "charge": -0.81, "hydrogen_bonds_accepted": 0, "angle_from_the_leaving_atom": 114}, {"atoms": "Zn2–O4", "group": "OH₂", "length_ang": 2.138, "bond_order": 0.09, "charge": -0.81, "hydrogen_bonds_accepted": 0, "angle_from_the_leaving_atom": 108}], "highest_filled_eV": -8.79, "lowest_empty_eV": 0.65}, "etchant_with_its_waters": {"molecules": "4 H₂O", "highest_filled_eV": -11.552}}, "mechanism": "hydrolysis, in which the metal's uptake of water isn't counted as a step of its own", "lowest_path_found": [{"point": "the reactants' complex", "molecules": "ZnH₆SO₃ + 4 H₂O", "free_energy_at_25_C_kJ_per_mol": {"ωB97M-V": -7.1, "PBE0-D3(BJ)": -17.9, "r²SCAN-D4": -20.0, "LC-ωPBE-D3(BJ)": -8.2, "ωB97M-V in C-PCM": -20.8}, "energy_without_thermal_terms_by_ωB97M-V_kJ_per_mol": -71.5, "centre": "Zn2", "centre's_charge": 1.47, "centre's_neighbours": [{"atoms": "Zn2–S5", "group": "SH, which leaves", "length_ang": 2.281, "bond_order": 0.37, "charge": -0.84, "hydrogen_bonds_accepted": 0}, {"atoms": "Zn2–O1", "group": "OH", "length_ang": 1.947, "bond_order": 0.2, "charge": -1.03, "hydrogen_bonds_accepted": 2, "angle_from_the_leaving_atom": 125}, {"atoms": "Zn2–O3", "group": "OH₂", "length_ang": 2.093, "bond_order": 0.1, "charge": -0.84, "hydrogen_bonds_accepted": 0, "angle_from_the_leaving_atom": 112}, {"atoms": "Zn2–O4", "group": "OH₂", "length_ang": 2.083, "bond_order": 0.11, "charge": -0.85, "hydrogen_bonds_accepted": 0, "angle_from_the_leaving_atom": 112}]}, {"point": "saddle 1", "what": "Between the two ends of its descents, Zn2–O3 forms and Zn2–S5 breaks.", "unstable_mode_per_cm": "96i", "that_mode_mostly_changes": ["Zn2–S5"], "free_energy_at_25_C_kJ_per_mol": {"ωB97M-V": 55.5, "PBE0-D3(BJ)": 46.4, "r²SCAN-D4": 43.6, "LC-ωPBE-D3(BJ)": 59.4, "ωB97M-V in C-PCM": 42.1}, "energy_without_thermal_terms_by_ωB97M-V_kJ_per_mol": -6.9, "centre": "Zn2", "centre's_charge": 1.54, "centre's_neighbours": [{"atoms": "Zn2–S5", "group": "SH, which leaves", "length_ang": 3.068, "bond_order": 0.07, "charge": -0.84, "hydrogen_bonds_accepted": 2}, {"atoms": "Zn2–O1", "group": "OH", "length_ang": 1.922, "bond_order": 0.24, "charge": -1.09, "hydrogen_bonds_accepted": 1, "angle_from_the_leaving_atom": 99}, {"atoms": "Zn2–O3", "group": "OH₂", "length_ang": 2.07, "bond_order": 0.13, "charge": -0.83, "hydrogen_bonds_accepted": 0, "angle_from_the_leaving_atom": 70}, {"atoms": "Zn2–O4", "group": "OH₂", "length_ang": 2.065, "bond_order": 0.12, "charge": -0.85, "hydrogen_bonds_accepted": 0, "angle_from_the_leaving_atom": 157}, {"atoms": "Zn2–O9", "group": "OH₂", "length_ang": 2.049, "bond_order": 0.14, "charge": -0.85, "hydrogen_bonds_accepted": 0, "angle_from_the_leaving_atom": 72}]}, {"point": "the products' complex", "molecules": "ZnH₁₁O₆⁺ + HS⁻ + H₂O", "free_energy_at_25_C_kJ_per_mol": {"ωB97M-V": 47.6, "PBE0-D3(BJ)": 51.8, "r²SCAN-D4": 38.3, "LC-ωPBE-D3(BJ)": 58.1, "ωB97M-V in C-PCM": 35.8}, "energy_without_thermal_terms_by_ωB97M-V_kJ_per_mol": -5.3, "centre": "Zn2", "centre's_charge": 1.55, "centre's_neighbours": [{"atoms": "Zn2–S5", "group": "SH, which leaves", "length_ang": 4.193, "bond_order": 0, "charge": -0.81, "hydrogen_bonds_accepted": 2}, {"atoms": "Zn2–O1", "group": "OH", "length_ang": 1.981, "bond_order": 0.2, "charge": -1.1, "hydrogen_bonds_accepted": 1}, {"atoms": "Zn2–O3", "group": "OH₂", "length_ang": 2.173, "bond_order": 0.1, "charge": -0.83, "hydrogen_bonds_accepted": 0}, {"atoms": "Zn2–O4", "group": "OH₂", "length_ang": 2.143, "bond_order": 0.11, "charge": -0.83, "hydrogen_bonds_accepted": 0}, {"atoms": "Zn2–O6", "group": "OH₂", "length_ang": 2.194, "bond_order": 0.09, "charge": -0.8, "hydrogen_bonds_accepted": 0}, {"atoms": "Zn2–O7", "group": "OH₂", "length_ang": 2.214, "bond_order": 0.09, "charge": -0.8, "hydrogen_bonds_accepted": 0}, {"atoms": "Zn2–O9", "group": "OH₂", "length_ang": 2.189, "bond_order": 0.1, "charge": -0.83, "hydrogen_bonds_accepted": 0}]}], "barrier": {"at_25_C_kJ_per_mol": {"ωB97M-V": 62.6, "PBE0-D3(BJ)": 69.7, "r²SCAN-D4": 63.7, "LC-ωPBE-D3(BJ)": 67.6, "ωB97M-V in C-PCM": 62.9}, "range_over_the_methods_kJ_per_mol": 7.1, "that_range_as_percent_of_ωB97M-V's_barrier": 11, "by_ωB97M-V_it_runs": "from the reactants' complex to saddle 1", "its_parts_by_ωB97M-V_kJ_per_mol": {"energy_in_a_vacuum": 72.4, "the_continuum": -7.8, "zero_point_energy": -3.6, "thermal_enthalpy": -1.6, "minus_T_times_entropy": 3.2}, "the_same_rise_by_the_structures'_B3LYP-D4_kJ_per_mol": 68.2}, "rates": [{"celsius": 25, "barrier_by_ωB97M-V_kJ_per_mol": 62.6, "log10_of_the_rate_per_second_in_pure_water": {"ωB97M-V": 1.8, "PBE0-D3(BJ)": 0.6, "r²SCAN-D4": 1.6, "LC-ωPBE-D3(BJ)": 1.0, "ωB97M-V in C-PCM": 1.8}}, {"celsius": 80, "barrier_by_ωB97M-V_kJ_per_mol": 66.5, "log10_of_the_rate_per_second_in_pure_water": {"ωB97M-V": 3.0, "PBE0-D3(BJ)": 2.8, "r²SCAN-D4": 3.4, "LC-ωPBE-D3(BJ)": 2.4, "ωB97M-V in C-PCM": 3.5}}, {"celsius": 160, "barrier_by_ωB97M-V_kJ_per_mol": 82.7, "log10_of_the_rate_per_second_in_pure_water": {"ωB97M-V": 3.0, "PBE0-D3(BJ)": 4.1, "r²SCAN-D4": 4.4, "LC-ωPBE-D3(BJ)": 2.5, "ωB97M-V in C-PCM": 4.6}}], "net_reaction": {"about": "That bond's reaction with the neutral reagent, between separate molecules in the continuum with no explicit water, each at 1 mol/L but for water, which is pure. Against eight measured equilibria, ωB97M-V's net reactions are 28 kJ/mol (109%) too favourable for the four in which HF replaces a borate's OH, and 6 (47%) off on average for the rest.", "smiles": "O + [OH][Zn](<-[OH2])(<-[OH2])[SH] >> S + [OH][Zn]([OH])(<-[OH2])<-[OH2]", "free_energy_at_25_C_kJ_per_mol": {"ωB97M-V": 48.8, "PBE0-D3(BJ)": 55.0, "r²SCAN-D4": 49.5, "LC-ωPBE-D3(BJ)": 49.7, "CCSD(T)": 47.3, "ωB97M-V in C-PCM": 52.8}, "energy_without_thermal_terms_by_ωB97M-V_kJ_per_mol": 68.8}, "starts_in_the_search": 11178, "series": ["Zn(OH)(H₂O)₂ bound to a chalcogen, in which what changes is the group that leaves", "Zn(OH)(H₂O)₂–SH with each etchant"], "structures_ang": {"the separate cluster": ["O 1.222 1.195 1.432", "Zn 0.555 -0.050 0.150", "O -1.248 -0.610 1.148", "O -0.659 1.051 -1.223", "S 1.553 -1.743 -0.993", "H 2.184 1.270 1.370", "H -1.761 -1.293 0.685", "H -1.098 -0.965 2.040", "H -1.018 1.875 -0.853", "H -0.192 1.317 -2.032", "H 0.461 -2.047 -1.723"], "the reactants' complex": ["O 1.037 -0.777 -0.864", "Zn -0.018 -1.812 0.404", "O -1.986 -1.127 0.211", "O 0.133 -0.832 2.236", "S 0.072 -4.079 0.636", "O 0.117 1.760 1.718", "O -0.297 0.950 -2.347", "O -1.848 1.504 -0.243", "O 2.334 1.285 0.182", "H 1.609 -1.356 -1.389", "H -2.038 -0.144 0.046", "H -2.470 -1.545 -0.518", "H 0.125 0.168 2.114", "H 0.949 -1.038 2.719", "H 0.939 -4.271 -0.379", "H -0.620 1.797 1.068", "H 0.935 1.737 1.160", "H 0.241 0.272 -1.831", "H 0.335 1.637 -2.605", "H -2.629 2.044 -0.438", "H -1.323 1.439 -1.090", "H 2.506 1.901 -0.546", "H 1.897 0.487 -0.244"], "saddle 1": ["O 0.055 0.574 1.622", "Zn -1.074 0.521 0.068", "O -2.993 1.296 0.125", "O -1.655 -1.458 -0.018", "S -1.040 3.496 -0.679", "O 2.238 -0.351 -1.663", "O 2.037 -0.957 0.973", "O 0.438 -3.043 0.328", "O -0.213 0.688 -1.784", "H 0.331 1.482 1.811", "H -3.429 1.248 0.993", "H -2.707 2.245 -0.003", "H -2.094 -1.705 -0.847", "H -0.894 -2.104 0.099", "H -0.296 3.618 0.438", "H 2.298 -0.558 -0.695", "H 2.934 0.303 -1.829", "H 1.317 -0.313 1.300", "H 2.742 -0.963 1.637", "H 0.324 -3.653 1.073", "H 1.106 -2.375 0.633", "H 0.727 0.336 -1.786", "H -0.153 1.673 -1.795"], "the products' complex": ["O 1.704 -1.292 -0.102", "Zn 0.399 0.108 0.411", "O 0.321 1.112 -1.514", "O -1.070 1.508 1.098", "S -2.513 2.424 -1.521", "O 0.380 -0.575 2.496", "O 1.883 1.624 1.046", "O 0.183 -2.908 -1.431", "O -1.333 -1.140 -0.075", "H 2.424 -0.910 -0.623", "H 0.435 0.484 -2.245", "H -0.585 1.524 -1.651", "H -0.660 2.288 1.504", "H -1.607 1.863 0.325", "H -3.219 1.283 -1.659", "H -0.508 -0.576 2.888", "H 0.701 -1.487 2.590", "H 2.679 1.223 1.431", "H 2.204 2.141 0.289", "H 0.880 -2.343 -0.946", "H 0.247 -3.794 -1.046", "H -0.968 -1.878 -0.632", "H -1.977 -0.678 -0.633"]}, "run_times": ["search by a learned potential (OrbMol-v2) plus a model of solvation, 7 runs (11 to 23 atoms): 79 to 1,443 s each on 16 vCPUs (AMD EPYC, Intel Xeon).", "convergence of saddles, with the descents to their ends, by B3LYP-D4 in C-PCM water, in PySCF (23 atoms): 720 s on 8 vCPUs (AMD EPYC).", "relaxation of the lowest candidates by B3LYP-D4 in C-PCM water, in PySCF, 3 runs (23 atoms): 50 to 363 s each on 8 vCPUs (AMD EPYC, Intel Xeon).", "vibrations by B3LYP-D4 in C-PCM water, in PySCF, 4 runs (23 atoms): 491 to 761 s each on 16 vCPUs (AMD EPYC, Intel Xeon).", "def2-TZVPD single points in PySCF, in four functionals in SMD water, and in ωB97M-V also in C-PCM and a vacuum, 9 runs (3 to 23 atoms): 17 to 606 s each on 4 vCPUs (AMD EPYC, Intel Xeon).", "relaxation of the lowest candidates by B3LYP-D4 in C-PCM water, in PySCF, 5 runs (3 to 12 atoms): 16 to 191 s each on 4 vCPUs (AMD EPYC).", "vibrations by B3LYP-D4 in C-PCM water, in PySCF, 5 runs (3 to 12 atoms): 7 to 235 s each on 4 vCPUs (AMD EPYC, Intel Xeon).", "search by a learned potential (OrbMol-v2) plus a model of solvation, 2 runs (3 atoms): 10 to 12 s each on 4 vCPUs (AMD EPYC)."]}